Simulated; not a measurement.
{"material": "P6/mmm YSi₂(10-11) on Cmc2₁ WP₂(111)", "family": "joints between two conductors", "design": {"substrate": "WP2", "film": "YSi2 P6/mmm", "fit": 1}, "method": "One abrupt interface between two stoichiometric slabs in vacuum, at 0 K, with the film strained to the substrate. Indices are on the axes of each space group's standard setting. Each crystal was relaxed beforehand in r²SCAN+rVV10 in VASP. The learned potential PET-MAD ranked its faces and endings, and with D3 chose the arrangement, and but for magnetic metals and some other magnets set the film's thinning and inner displacements and each slab's far face, which DFT holds as they are. r²SCAN+rVV10 in our DFT code (PAW, 480 eV, dipole correction) relaxed up to 6 Å on each side of the interface, and the same atoms of each slab alone, for up to three pairs of endings. The values are those of the pair with the highest work of separation less the cost of its two cuts, which is the potential's less what the bare slabs gain in DFT.", "check_against_measurements": {"summary": "The works were compared with published values for 30 pairs. The 6 pairs of solid elements, whose values rest on estimated surface energies, were 0.27 J/m² off (root mean square), but the 24 of a metal on a carbide, nitride or boride, mostly measured as liquid drops and then raised by 28% (the median by which the solid metals' calculated surface energies exceed their liquids' measured surface tensions), were 1.3 J/m² too high on average, and their differences hardly beat predicting none (1.15 against 1.26 J/m²). The work functions of 41 faces, nearly all of elements, were 0.31 eV off, and 0.11 eV too low on average. Works between other compounds, and the distance, are unchecked. About a fifth of the library was added after this comparison: most of its magnets, ordered alloys and semimetals, every crystal of over 24 atoms, and those with Pr, Nd or a noble gas.", "properties": {"work of separation": {"bar": "missed, with an error in a change of 1.18 J/m², against a bar of 0.45 and 1.44 for predicting no change", "least_change_taken_as_resolved": "1.45 J/m²"}, "contact potential": {"bar": "missed, with an error in a change of 0.41 eV, against a bar of 0.30 and 0.82 for predicting no change", "least_change_taken_as_resolved": "0.45 eV"}}}, "warnings": ["Nothing tests how far the two crystals would react in time, or whether this interface could be grown. Other faces, endings or oxygen contents can give very different values."], "substrate": {"formula": "WP2", "space_group": "Cmc2_1", "lattice_lengths_A": [3.172, 11.144, 4.972], "face": "(111)", "cells_in_the_ending": 1, "outer_planes_before_relaxing": "P, W at 0.4 Å, WP₂ at 1.1 Å, P at 1.4 Å", "on_the_relaxed_bare_face": "each element's outermost atom lies at a depth of 0.0 Å for P and 0.7 Å for W", "bare_work_function_eV": 4.64}, "film": {"formula": "YSi2", "space_group": "P6/mmm", "lattice_lengths_A": [4.067, 4.067, 3.975], "face": "(10-11)", "cells_in_the_ending": 1, "outer_planes_before_relaxing": "Si, Y at 0.4 Å, Si at 0.9 Å, Si at 2.6 Å", "on_the_relaxed_bare_face": "each element's outermost atom lies at a depth of 0.0 Å for Si and 0.6 Å for Y", "note": "The lattice lengths are the unstrained crystal's, and the bare levels the strained film's.", "bare_work_function_eV": 4.1}, "fit": "3 cells of YSi₂(10-11) on 2 of WP₂(111), with [11-2-3] along [1-10], in 67.6 Å² and 105 atoms; the film is strained by +3.9% and +0.4% in the plane and −1.3% along its normal", "values": {"work_of_separation_J_per_m2": 2.09, "shortest_distance_across_A": 2.43, "contact_potential_eV": -0.54}, "standard_errors": {}, "definitions": {"work_of_separation_J_per_m2": "The energy to part the interface into two relaxed slabs, with the film still strained.", "shortest_distance_across_A": "The shortest distance between an atom of the substrate and one of the film.", "contact_potential_eV": "The film's work function less the substrate's, on the bare faces that join."}, "search": ["the learned potential PET-MAD, with D3's dispersion, relaxed 32 placings, and has a work of separation of 2.26 J/m² for this one", "WP₂ ends, before relaxing and in one cell of its face, in P, W at 0.4 Å, WP₂ at 1.1 Å, P at 1.4 Å", "YSi₂ ends, before relaxing and in one cell of its face, in Si, Y at 0.4 Å, Si at 0.9 Å, Si at 2.6 Å"], "other_endings": [], "bonding": "shortest distance across 2.43 Å (Si–P, the film's atom first); contacts within 1.17 times their covalent radii and 0.7 Å of both atoms' shortest: Si–P 1.5 per nm² at 2.43 Å, Si–W 5.9 per nm² at 2.53–2.62 Å, Y–P 7.4 per nm² at 2.71–3.23 Å", "structure": {"cell_A": [[5.793, 0.0, 0.0], [1.736, 11.667, 0.0], [0.0, 0.0, 38.4]], "symbols": "P W P P W P P W P P W P P W P P W P P W P P W P P W P P W P P W P P W P P W P P W P P W P P W P P W P P W P P W P P W P Si Y Si Si Y Si Si Y Si Si Y Si Si Y Si Si Y Si Si Y Si Si Y Si Si Y Si Si Y Si Si Y Si Si Y Si Si Y Si Si Y Si Si Y Si", "substrate_atoms": 60, "positions_from_the_learned_potential_A": [[1.51, 3.59, 6.96], [3.01, 5.48, 7.33], [0.13, 0.86, 7.16], [2.98, 1.99, 7.25], [5.14, 3.04, 7.98], [5.29, 5.47, 8.14], [2.34, 5.18, 9.51], [3.1, 1.23, 9.69], [0.88, 2.4, 9.72], [3.75, 3.61, 9.95], [5.94, 4.63, 10.52], [5.26, 1.25, 10.88], [2.34, 0.89, 12.05], [3.92, 2.8, 12.29], [1.72, 3.97, 12.31], [4.61, 5.17, 12.54], [0.13, 0.38, 13.11], [6.1, 2.83, 13.48], [3.18, 2.51, 14.65], [4.77, 4.38, 14.91], [2.58, 5.56, 14.92], [4.58, 0.93, 15.1], [0.98, 1.96, 15.68], [1.15, 4.4, 16.05], [4.01, 4.08, 17.38], [4.76, 0.14, 17.34], [2.59, 1.33, 17.53], [5.41, 2.44, 17.72], [1.75, 3.53, 18.28], [1.06, 0.09, 18.47], [2.37, 9.42, 6.96], [3.88, 11.31, 7.33], [1.0, 6.7, 7.16], [3.85, 7.83, 7.25], [6.01, 8.87, 7.98], [6.16, 11.3, 8.14], [3.2, 11.02, 9.51], [3.96, 7.07, 9.69], [1.75, 8.23, 9.72], [4.62, 9.44, 9.95], [6.8, 10.47, 10.52], [6.12, 7.08, 10.88], [3.21, 6.73, 12.05], [4.79, 8.63, 12.29], [2.59, 9.8, 12.31], [5.48, 11.01, 12.54], [1.0, 6.21, 13.11], [6.98, 8.65, 13.47], [4.07, 8.33, 14.66], [5.66, 10.2, 14.86], [3.47, 11.41, 14.88], [5.46, 6.76, 15.15], [1.87, 7.78, 15.69], [2.06, 10.23, 15.97], [4.98, 9.87, 17.28], [5.64, 5.97, 17.48], [3.46, 7.16, 17.61], [6.4, 8.29, 17.76], [2.75, 9.43, 18.15], [1.93, 5.88, 18.69], [1.35, 0.04, 31.44], [5.8, 10.55, 30.78], [2.85, 9.43, 30.68], [4.27, 1.14, 28.73], [3.02, 11.65, 28.31], [5.9, 10.57, 27.89], [4.38, 9.93, 26.17], [4.16, 1.05, 25.74], [2.96, 11.61, 25.3], [7.22, 10.98, 23.65], [4.3, 9.88, 23.21], [4.12, 1.01, 22.78], [2.83, 0.36, 21.0], [4.34, 3.14, 20.37], [4.29, 9.85, 20.1], [4.44, 7.82, 31.44], [1.36, 6.67, 30.78], [4.2, 5.55, 30.68], [1.56, 8.92, 28.73], [4.37, 7.76, 28.31], [1.46, 6.68, 27.89], [5.73, 6.04, 26.17], [1.45, 8.83, 25.74], [4.31, 7.72, 25.3], [2.8, 7.04, 23.61], [5.69, 5.95, 23.1], [1.35, 8.75, 22.83], [5.73, 8.26, 21.03], [7.29, 10.93, 20.75], [5.63, 6.09, 20.05], [5.8, 3.93, 31.44], [2.72, 2.78, 30.78], [5.56, 1.66, 30.68], [2.92, 5.03, 28.73], [5.73, 3.87, 28.31], [2.81, 2.79, 27.89], [1.29, 2.15, 26.17], [2.8, 4.94, 25.74], [5.67, 3.83, 25.3], [4.19, 3.26, 23.49], [1.25, 2.13, 23.12], [2.74, 4.87, 22.53], [1.33, 4.21, 20.74], [2.86, 7.39, 20.71], [1.25, 1.82, 20.08]], "relaxed_positions_A": [[1.51, 3.59, 6.96], [3.01, 5.48, 7.33], [0.13, 0.86, 7.16], [2.98, 1.99, 7.25], [5.14, 3.04, 7.98], [5.29, 5.47, 8.14], [2.34, 5.18, 9.51], [3.1, 1.23, 9.69], [0.88, 2.4, 9.72], [3.75, 3.61, 9.95], [5.94, 4.63, 10.52], [5.26, 1.25, 10.88], [2.34, 0.89, 12.05], [3.92, 2.8, 12.29], [1.72, 3.97, 12.31], [4.61, 5.17, 12.54], [0.13, 0.38, 13.11], [6.11, 2.84, 13.5], [3.2, 2.5, 14.67], [4.78, 4.39, 14.91], [2.59, 5.56, 14.93], [4.6, 0.94, 15.12], [0.99, 1.97, 15.71], [1.16, 4.41, 16.07], [4.04, 4.09, 17.43], [4.8, 0.16, 17.38], [2.63, 1.35, 17.56], [5.42, 2.46, 17.78], [1.77, 3.55, 18.33], [1.1, 0.12, 18.51], [2.37, 9.42, 6.96], [3.88, 11.31, 7.33], [1.0, 6.7, 7.16], [3.85, 7.83, 7.25], [6.01, 8.87, 7.98], [6.16, 11.3, 8.14], [3.2, 11.02, 9.51], [3.96, 7.07, 9.69], [1.75, 8.23, 9.72], [4.62, 9.44, 9.95], [6.8, 10.47, 10.52], [6.12, 7.08, 10.88], [3.21, 6.73, 12.05], [4.79, 8.63, 12.29], [2.59, 9.8, 12.31], [5.48, 11.01, 12.54], [1.0, 6.21, 13.11], [6.98, 8.65, 13.48], [4.08, 8.33, 14.67], [5.67, 10.21, 14.87], [3.48, 11.41, 14.89], [5.48, 6.77, 15.15], [1.87, 7.8, 15.71], [2.06, 10.25, 16.01], [4.99, 9.89, 17.29], [5.67, 5.99, 17.49], [3.48, 7.19, 17.63], [6.41, 8.32, 17.79], [2.76, 9.47, 18.19], [1.96, 5.91, 18.67], [1.24, 0.19, 31.54], [5.7, 10.7, 30.88], [2.74, 9.58, 30.78], [4.16, 1.28, 28.84], [2.91, 11.79, 28.42], [5.79, 10.72, 27.99], [4.27, 10.07, 26.28], [4.05, 1.19, 25.84], [2.85, 11.75, 25.41], [7.22, 11.04, 23.7], [4.3, 9.95, 23.29], [4.07, 1.04, 22.87], [2.88, 0.37, 21.01], [4.35, 3.19, 20.46], [4.28, 9.84, 20.18], [4.33, 7.96, 31.54], [1.25, 6.81, 30.88], [4.09, 5.69, 30.78], [1.45, 9.06, 28.84], [4.26, 7.9, 28.42], [1.35, 6.83, 27.99], [5.62, 6.19, 26.28], [1.34, 8.97, 25.84], [4.2, 7.86, 25.41], [2.81, 7.07, 23.65], [5.67, 6.03, 23.21], [1.35, 8.79, 22.9], [5.79, 8.28, 21.06], [7.33, 10.99, 20.83], [5.63, 6.1, 20.11], [5.69, 4.07, 31.54], [2.61, 2.92, 30.88], [5.45, 1.8, 30.78], [2.81, 5.17, 28.84], [5.62, 4.02, 28.42], [2.7, 2.94, 27.99], [1.18, 2.3, 26.28], [2.69, 5.08, 25.84], [5.56, 3.98, 25.41], [4.2, 3.29, 23.55], [1.22, 2.18, 23.22], [2.72, 4.88, 22.65], [1.4, 4.27, 20.78], [2.84, 7.35, 20.79], [1.29, 1.88, 20.18]], "largest_force_eV_per_A": 0.034}, "run_times": ["structure search with the learned potential PET-MAD and D3 (105 atoms): 192 s on 16 vCPUs (Intel Xeon).", "r²SCAN+rVV10 relaxation of a slab in our DFT code, 3 runs (45 to 105 atoms): 72 to 224 s each on 16 vCPUs (AMD EPYC).", "r²SCAN+rVV10 single point of a slab in our DFT code, 3 runs (45 to 105 atoms): 35 to 251 s each on 16 vCPUs (AMD EPYC, Intel Xeon)."]}